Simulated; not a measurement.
{"material": "amorphous SiO₂/largely crystalline HfO₂ with an oxide layer of 50% Ge and 50% Ra", "family": "dipole layers between amorphous silica and largely crystalline hafnia", "design": {"dopant": "Ra", "codopant": "Ge", "share": 50}, "added_cations_1e14_per_cm2": {"Ge": 3.63, "Ra": 3.63}, "method": "Learned potentials made this structure. NEP89 quenched the two films, and PET-MAD relaxed them, and then, with every mass set to 25 u, melted the middle of the stack at 5000 K, held it at 3200 K for 4.5 ps, cooled it to 1400 K in 9 ps and then to 100 K, and relaxed it. r²SCAN at 500 eV (PAW, Γ point, dipole correction) then relaxed it for up to 12 steps, towards 0.12 eV/Å. Atoms tagged 0 stayed where the potentials put them, and those tagged 2 moved as one body. The undoped stacks' and crystalline oxides' values were calculated beforehand in the DFT code, with the same PAW files. A threshold shift is the vacuum step of a blank, which is the same stack with a layer of HfO₂, less this stack's.", "check_against_measurements": "This method missed its check: for six elements, differences between mean shifts were 0.32 V off, where 0.25 was allowed and predicting no change gives 0.44. That supports a large change's direction, and not its size. The other quantities are unchecked. No measured shift was compared for Ge. No measured shift was compared for Ra.", "limits": "There is no silicon channel, gate metal or fixed charge, and the layer was put at the interface by hand. The potentials have no explicit long-range electrostatics. PET-MAD's energies favour large dipoles more than r²SCAN's do, so it probably exaggerates differences between layers. The slab's free faces can set its gap. The melt's height is fixed by an assumed volume for each oxide, which the added thickness mostly repeats.", "note": "This is one small glass. Its step scatters from glass to glass by 0.6 to 1.2 V, depending on the layer, so only the mean of many is a prediction. A state's shares are as the DFT code divides it among the atoms, and another division would give other shares.", "zero_of_the_shifts": "The blank only adds HfO₂ to HfO₂, which should shift nothing, yet its vacuum step lies 0.26 ± 0.05 V from that of the stack with no layer, for an unknown cause. So the zero of these shifts is unsure by about that much, and those from the blank were mostly more negative than the measured ones.", "threshold_shift_of_all_cells_V": {"mean": -0.895, "standard_error": 0.082, "cells": 118, "mean_from_the_stack_with_no_layer": -0.644}, "r2SCAN": {"vacuum_step_hafnia_less_silica_eV": -1.149, "slab_gap_eV": 3.831, "highest_filled_state_shares": {"Si": 0.0, "O": 0.94, "Hf": 0.01, "Ge": 0.02, "Ra": 0.03}, "lowest_empty_state_shares": {"Si": 0.02, "O": 0.61, "Hf": 0.11, "Ge": 0.2, "Ra": 0.06}, "threshold_shift_V": -0.092, "largest_force_left_eV_per_angstrom": 0.102, "dopants": {"Ge": {"effective_coordination_number": 3.93, "oxygen_bond_angstrom": 1.767, "share_of_its_oxygens_on_Si": 0.33, "share_of_its_oxygens_on_Hf": 0.25}, "Ra": {"effective_coordination_number": 6.3, "oxygen_bond_angstrom": 2.821, "share_of_its_oxygens_on_Si": 0.18, "share_of_its_oxygens_on_Hf": 0.82}}, "Si_O_Si_bridges": 43, "oxygens_on_one_Si": 10, "O_O_bonds": 0}, "structure_from_the_learned_potentials": {"cell_angstrom": [10.5, 10.5, 30.0], "elements": "Si Si O O O O Si Si O Si Si Si O O Si O O O O O Si Si Si O Si Si O O Si Si O Si O O O O O Si Si O O O O O O O O O O O Si O Si O O O Si O O O Si O O O O O O O O Si Si O O O O O Hf Hf Hf O O O Hf O O O O O Hf O Hf O Hf O O O O Hf O O Hf O Hf Hf Hf O O Hf Hf O Hf O O O O O Hf O O O O O Hf Hf Hf O Hf O Hf O O O O O O Hf O O O O O Hf O Hf O Ge O Ra O Ge O Ra O O Ra Ge O O O O O Ra Ge O", "tags": "11101110100010000010101010011111000100001110011001001010010111100110010111211111121212222121212112221222111211222212111221212112221111222222112111111111111111111111", "positions_angstrom": [[1.249, 0.386, 12.135], [8.431, 0.719, 9.359], [1.835, 5.686, 9.687], [2.651, 1.291, 7.38], [9.28, 1.605, 15.325], [8.312, 0.624, 12.643], [3.421, 10.01, 14.131], [8.625, 1.405, 6.271], [8.076, 6.082, 11.692], [2.862, 2.906, 7.311], [1.826, 6.92, 8.663], [10.411, 3.842, 6.221], [3.554, 6.084, 12.478], [6.499, 3.457, 7.544], [7.624, 4.631, 7.588], [4.256, 3.054, 6.389], [7.015, 5.874, 6.764], [8.949, 10.359, 5.848], [4.779, 0.378, 14.032], [7.37, 8.236, 5.722], [9.095, 9.858, 11.965], [3.783, 0.12, 7.418], [2.053, 4.091, 9.827], [3.461, 9.398, 6.386], [7.311, 7.496, 11.771], [7.291, 8.768, 8.929], [8.755, 1.414, 7.914], [9.676, 4.223, 11.07], [10.206, 2.728, 10.702], [8.172, 4.759, 10.733], [0.454, 1.787, 11.823], [4.196, 7.56, 12.286], [2.096, 7.242, 5.517], [6.136, 8.044, 8.039], [7.091, 1.838, 5.784], [4.06, 3.528, 13.235], [9.135, 4.276, 7.134], [0.604, 6.722, 6.005], [6.324, 7.329, 6.575], [3.176, 3.6, 8.769], [2.22, 0.373, 13.42], [2.132, 10.439, 10.862], [7.145, 3.797, 11.598], [7.843, 4.937, 9.152], [9.776, 2.42, 5.639], [5.823, 7.471, 12.394], [1.634, 8.336, 9.429], [1.421, 3.504, 6.804], [3.222, 7.095, 7.84], [8.807, 2.037, 10.239], [3.409, 7.758, 6.362], [8.639, 8.682, 7.969], [5.935, 5.064, 15.598], [4.869, 7.239, 5.853], [3.799, 8.278, 10.889], [10.0, 7.893, 5.74], [8.78, 8.806, 6.321], [5.713, 1.788, 16.398], [7.026, 10.352, 9.176], [4.564, 4.209, 15.705], [2.962, 4.578, 12.744], [5.657, 6.483, 16.295], [2.406, 3.928, 11.379], [5.224, 0.85, 7.193], [3.758, 9.966, 8.879], [0.8, 3.072, 9.556], [1.719, 4.714, 13.856], [0.204, 5.249, 5.384], [0.657, 6.54, 7.622], [2.846, 9.264, 10.01], [5.748, 2.313, 6.672], [9.201, 10.099, 10.348], [1.037, 2.856, 20.967], [6.327, 2.392, 21.039], [7.887, 2.544, 24.611], [8.176, 1.13, 17.964], [4.527, 6.193, 18.024], [5.463, 4.222, 20.446], [7.109, 7.726, 20.328], [0.432, 4.09, 16.069], [6.395, 9.674, 20.926], [2.637, 6.049, 24.604], [2.727, 8.022, 20.156], [10.329, 2.547, 24.553], [8.785, 6.563, 20.208], [7.889, 6.043, 24.606], [2.63, 9.548, 24.608], [10.282, 7.8, 22.597], [9.033, 7.796, 24.183], [0.037, 4.51, 19.253], [6.446, 9.544, 23.083], [2.904, 2.156, 15.663], [9.034, 0.793, 24.185], [7.649, 3.925, 19.405], [7.56, 4.291, 22.794], [6.31, 5.986, 21.015], [10.196, 9.835, 17.07], [3.781, 0.795, 24.184], [5.033, 0.794, 22.599], [7.562, 0.792, 22.797], [4.608, 1.033, 20.6], [5.033, 7.793, 22.596], [3.781, 7.797, 24.18], [3.783, 4.296, 24.185], [7.737, 0.565, 20.033], [8.75, 9.245, 19.963], [2.834, 5.774, 17.086], [1.197, 6.049, 23.077], [10.294, 7.84, 20.468], [2.229, 3.286, 18.305], [6.447, 6.043, 23.082], [7.561, 7.795, 22.795], [5.033, 4.294, 22.6], [10.284, 0.795, 22.598], [3.11, 9.694, 15.675], [10.33, 6.048, 24.55], [2.018, 4.311, 20.014], [7.125, 4.243, 16.434], [6.828, 2.444, 14.002], [2.311, 7.8, 22.789], [2.312, 0.798, 22.792], [3.709, 7.954, 18.448], [6.446, 2.541, 23.084], [4.591, 2.289, 14.713], [1.194, 9.549, 23.078], [5.253, 4.176, 18.431], [6.624, 2.783, 17.783], [10.325, 9.549, 24.553], [1.198, 2.548, 23.08], [2.636, 2.548, 24.609], [7.618, 10.247, 15.422], [1.182, 9.286, 20.993], [9.14, 1.861, 20.412], [1.293, 6.272, 20.946], [5.072, 9.544, 24.551], [9.034, 4.293, 24.181], [5.078, 2.544, 24.557], [5.079, 6.048, 24.556], [7.882, 9.544, 24.616], [2.312, 4.297, 22.794], [3.744, 5.65, 19.967], [9.344, 3.81, 20.587], [10.284, 4.294, 22.595], [2.394, 3.888, 16.453], [0.111, 9.771, 12.519], [7.494, 3.974, 13.304], [1.087, 7.87, 18.938], [1.386, 7.938, 16.132], [3.778, 2.853, 20.471], [8.952, 0.348, 16.545], [6.344, 7.393, 18.624], [5.374, 9.627, 16.945], [3.474, 10.0, 20.098], [10.045, 6.409, 14.949], [1.055, 0.844, 19.054], [7.95, 1.092, 14.258], [7.258, 7.922, 10.244], [9.197, 3.912, 13.74], [3.596, 8.516, 13.456], [8.289, 8.56, 12.488], [5.91, 1.041, 19.026], [8.945, 5.831, 17.428], [0.015, 4.825, 14.504], [6.543, 5.205, 14.09]]}, "structure_after_r2SCAN": {"cell_angstrom": [10.5, 10.5, 30.0], "elements": "Si Si O O O O Si Si O Si Si Si O O Si O O O O O Si Si Si O Si Si O O Si Si O Si O O O O O Si Si O O O O O O O O O O O Si O Si O O O Si O O O Si O O O O O O O O Si Si O O O O O Hf Hf Hf O O O Hf O O O O O Hf O Hf O Hf O O O O Hf O O Hf O Hf Hf Hf O O Hf Hf O Hf O O O O O Hf O O O O O Hf Hf Hf O Hf O Hf O O O O O O Hf O O O O O Hf O Hf O Ge O Ra O Ge O Ra O O Ra Ge O O O O O Ra Ge O", "tags": "11101110100010000010101010011111000100001110011001001010010111100110010111211111121212222121212112221222111211222212111221212112221111222222112111111111111111111111", "positions_angstrom": [[1.292, 0.43, 12.141], [8.422, 0.741, 9.379], [1.843, 5.689, 9.682], [2.651, 1.291, 7.38], [9.357, 1.785, 15.432], [8.395, 0.696, 12.755], [3.476, 10.104, 14.144], [8.625, 1.405, 6.271], [8.139, 6.153, 11.67], [2.862, 2.906, 7.311], [1.826, 6.92, 8.663], [10.411, 3.842, 6.221], [3.57, 6.162, 12.489], [6.499, 3.457, 7.544], [7.624, 4.631, 7.588], [4.256, 3.054, 6.389], [7.015, 5.874, 6.764], [8.949, 10.359, 5.848], [4.814, 0.514, 14.109], [7.37, 8.236, 5.722], [9.124, 9.93, 12.023], [3.783, 0.12, 7.418], [2.076, 4.1, 9.852], [3.461, 9.398, 6.386], [7.343, 7.548, 11.784], [7.291, 8.768, 8.929], [8.755, 1.414, 7.914], [9.696, 4.257, 11.055], [10.21, 2.756, 10.706], [8.189, 4.801, 10.749], [0.473, 1.814, 11.808], [4.228, 7.624, 12.288], [2.096, 7.242, 5.517], [6.136, 8.044, 8.039], [7.091, 1.838, 5.784], [4.09, 3.642, 13.304], [9.135, 4.276, 7.134], [0.604, 6.722, 6.005], [6.324, 7.329, 6.575], [3.176, 3.6, 8.769], [2.29, 0.473, 13.396], [2.142, 10.449, 10.855], [7.192, 3.882, 11.685], [7.843, 4.937, 9.152], [9.776, 2.42, 5.639], [5.853, 7.508, 12.389], [1.634, 8.342, 9.417], [1.421, 3.504, 6.804], [3.222, 7.095, 7.84], [8.801, 2.08, 10.228], [3.409, 7.758, 6.362], [8.639, 8.682, 7.969], [6.037, 5.191, 15.709], [4.869, 7.239, 5.853], [3.819, 8.282, 10.86], [10.0, 7.893, 5.74], [8.78, 8.806, 6.321], [5.724, 1.963, 16.52], [7.026, 10.352, 9.176], [4.661, 4.347, 15.768], [2.98, 4.658, 12.773], [5.792, 6.595, 16.456], [2.477, 3.966, 11.391], [5.224, 0.85, 7.193], [3.758, 9.966, 8.879], [0.82, 3.089, 9.568], [1.722, 4.812, 13.837], [0.204, 5.249, 5.384], [0.657, 6.54, 7.622], [2.848, 9.266, 10.014], [5.748, 2.313, 6.672], [9.188, 10.156, 10.394], [1.01, 3.128, 21.16], [6.313, 2.608, 21.23], [7.84, 2.791, 24.804], [8.2, 1.392, 18.114], [4.567, 6.406, 18.148], [5.476, 4.439, 20.596], [7.093, 7.963, 20.516], [0.535, 4.281, 16.158], [6.36, 9.941, 21.122], [2.59, 6.295, 24.797], [2.7, 8.235, 20.257], [10.281, 2.794, 24.746], [8.761, 6.794, 20.405], [7.842, 6.289, 24.798], [2.583, 9.794, 24.801], [10.235, 8.046, 22.79], [8.986, 8.042, 24.376], [0.038, 4.762, 19.414], [6.399, 9.79, 23.276], [2.949, 2.333, 15.737], [8.987, 1.04, 24.378], [7.623, 4.157, 19.596], [7.512, 4.537, 22.987], [6.263, 6.232, 21.202], [10.192, 10.068, 17.3], [3.733, 1.042, 24.376], [4.985, 1.041, 22.792], [7.514, 1.038, 22.99], [4.61, 1.227, 20.763], [4.986, 8.04, 22.789], [3.733, 8.043, 24.373], [3.736, 4.543, 24.378], [7.726, 0.821, 20.207], [8.731, 9.494, 20.177], [2.957, 5.954, 17.112], [1.15, 6.295, 23.27], [10.279, 8.074, 20.651], [2.229, 3.499, 18.442], [6.4, 6.289, 23.275], [7.513, 8.042, 22.988], [4.985, 4.541, 22.793], [10.237, 1.042, 22.79], [3.144, 9.752, 15.663], [10.282, 6.294, 24.743], [2.022, 4.507, 20.146], [7.207, 4.355, 16.55], [6.909, 2.555, 14.083], [2.263, 8.046, 22.982], [2.264, 1.045, 22.985], [3.688, 8.151, 18.56], [6.398, 2.788, 23.276], [4.629, 2.419, 14.797], [1.147, 9.795, 23.271], [5.268, 4.387, 18.577], [6.617, 2.964, 17.9], [10.277, 9.795, 24.746], [1.15, 2.794, 23.273], [2.588, 2.794, 24.802], [7.698, 10.426, 15.566], [1.159, 9.502, 21.193], [9.11, 2.124, 20.589], [1.278, 6.518, 21.131], [5.024, 9.79, 24.744], [8.986, 4.539, 24.374], [5.03, 2.79, 24.75], [5.032, 6.294, 24.749], [7.835, 9.791, 24.809], [2.264, 4.544, 22.987], [3.729, 5.866, 20.084], [9.34, 4.083, 20.746], [10.236, 4.54, 22.788], [2.472, 4.053, 16.581], [0.155, 9.817, 12.523], [7.58, 4.088, 13.392], [1.051, 8.113, 19.1], [1.378, 8.11, 16.338], [3.781, 3.063, 20.633], [8.99, 0.589, 16.709], [6.349, 7.652, 18.809], [5.386, 9.818, 17.02], [3.456, 10.218, 20.256], [10.074, 6.542, 15.025], [0.965, 1.036, 19.371], [8.048, 1.225, 14.364], [7.27, 7.955, 10.253], [9.291, 4.035, 13.769], [3.673, 8.649, 13.403], [8.3, 8.628, 12.504], [5.918, 1.271, 19.191], [8.918, 6.066, 17.592], [0.078, 4.971, 14.589], [6.656, 5.331, 14.196]]}, "run_times": ["melt and quench of 2 cells with the learned potential PET-MAD, 64 runs (164 atoms): 2,034 to 4,594 s each on 4 vCPUs (AMD EPYC, Intel Xeon).", "r²SCAN relaxation, 128 runs (164 atoms): 271 to 3,019 s each on 16 vCPUs (AMD EPYC, Intel Xeon).", "HSE06 single point, 4 runs (164 atoms): 438 to 837 s each on 16 vCPUs (AMD EPYC, Intel Xeon)."]}